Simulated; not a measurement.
{"formula": "CdGaON", "space_group": "Pca2_1", "property": "point defect", "of": {"defect": "Co on Ga's site"}, "method": {"name": "HSE06 supercell at one k-point, with the atoms held where r²SCAN left them after a search in PBEsol, and corrected for its size", "program": "VASP 6.6.1, with our DFT code for the band gap and the permittivities, and pydefect 0.10.1 for the correction", "known_error": "Twelve levels of V to Ni in five semiconductors, none an oxide or halide, lay 0.2 eV too near the valence band on average and up to 0.75."}, "notes": ["Charges from +4 to −2 were calculated, in a supercell of 64 atoms whose images lie 10.5 Å apart. There, at one mean-value k-point, away from Γ, VASP relaxed 36 defect structures with PBEsol, and then, with r²SCAN, the best at each charge that the defect held. A relaxation stops, often at its first step in the second functional, once it is predicted to gain under 4 meV more in the first or 8 meV in the second, and that gain is counted. One that runs out of steps may have up to 50 meV left. The size correction (after Kumagai and Oba) uses a static permittivity of 10.1 to 12.8 by axis.", "VASP then ran HSE06 on five of the defect's structures and on the perfect cell, with the atoms held. Those are the states that were stable in r²SCAN or might become so, with any other spin that lay lowest in PBEsol but that neither of the two could hold, and the hybrid hasn't tested any other charge. The valence-band top is the perfect cell's highest level, moved by r²SCAN's step from its k-point to the true top, and the gap of 1.7 eV is HSE06's by our DFT code.", "Where Co has a partly filled d or f shell, its levels are less sure, since its structures and spins come from semilocal functionals, and a hybrid too can misplace such a shell.", "An electron that might trap itself beside it wasn't sought. Only the nearest neighbours are listed, so longer bonds may be left out.", "The remaining notes are on the crystal's structure and ground state.", "The gap of an oxide of Zn, Cd, In or tetravalent Sn in r²SCAN is often half the real one."], "values": {"host_band_gap_eV": 1.65, "stable_charges": [1, 0], "transition_levels": [{"charges": "+1/0", "above_valence_band_eV": 0.45, "below_conduction_band_eV": 1.2}]}, "structure": {"cell": {"a": 5.803, "b": 6.92, "c": 5.347}, "sites": [["Cd", "4a", 0.0711, 0.1448, 0], ["Ga", "4a", 0.0909, 0.6051, 0.0097], ["O", "4a", 0.0479, 0.1516, 0.4268], ["N", "4a", 0.1042, 0.5937, 0.3694]], "relaxed_in": "r²SCAN", "starting_structure": "a calculated one from the Open Quantum Materials Database"}, "ground_state": {"method": "r²SCAN", "program": "our DFT code", "energy_above_hull_meV_per_atom": 51, "magnetic_order": "none"}, "notes_on_the_results": {"notes": ["As the Fermi level rises through the gap, the defect's charge goes from +1 to 0. (+1/0) lies 0.45 eV above the valence-band top and 1.20 eV below the conduction-band bottom. No negative state was found to be stable in the gap (though the crossing (0/−1) lies only 0.20 eV inside the conduction band).", "Counting from the valence-band top, the study from r²SCAN's energies, in the same gap, has (+2/+1) at 0.38 eV; (+1/0) at 1.05 eV.", "At a charge of 0, with four unpaired electrons and 80% of the atoms' spin on one Co, it has 3 N at 1.92 Å and 1 O at 1.92 Å, where Ga had 1 O at 1.92 Å and 3 N at 1.93 Å. At a charge of +1, with five unpaired electrons and 68% of the atoms' spin on one Co, it has 3 N at 1.87 Å and 1 O at 1.88 Å, where Ga had 1 O at 1.92 Å and 3 N at 1.93 Å.", "In HSE06 some of the charge is in a band at a charge of +3, so that state is left out."]}, "run_times": {"this_property": ["Our DFT code, r²SCAN single point (16 atoms, 48 k-points): 13 s on 4 vCPUs (Intel Xeon 6975P-C).", "Our DFT code, HSE06 single point (16 atoms, 90 k-points): 99 s on 16 vCPUs (AMD EPYC).", "Our DFT code, r²SCAN single point with band energies (16 atoms, 108 k-points, bands at 4 k-points): 3 s on one H100 GPU.", "Our DFT code, r²SCAN DFPT Γ-point phonons, permittivity and Born charges with their ground state (16 atoms, 120 k-points, 1,188-point k-mesh for the density and further k-points of its own for the field's response): 8.2 min on 16 vCPUs (AMD EPYC).", "pydefect, finite-size charge corrections, 46 runs: 2 to 3 s each on 4 vCPUs, summing to 1.7 min.", "Its runs, timed or not, include those on the perfect crystal, and the semilocal search for the defect's structures."]}}